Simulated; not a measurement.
{"formula": "Bi2O2Se", "space_group": "I4/mmm", "property": "the gap and the moments in a hybrid functional", "method": {"name": "a hybrid functional, starting from the crystal as relaxed in r²SCAN", "program": "dft", "settings": {"hybrid": "r2SCAN0"}, "run_in": "r²SCAN0", "as_run": ["The DFT code calculated the crystal as relaxed in r²SCAN, with no atom moved, in r²SCAN0, which has 25% exact exchange at every range, with the rest of exchange and correlation from r²SCAN."], "in_general": "Bands and any moments are made self-consistent in the hybrid from the ground state's magnetic order, with atoms held and without spin–orbit coupling. The less a crystal screens, the more exact exchange it needs. In our tests against 125 nonmagnetic solids' measured gaps, HSE06 was mostly nearer where PBE0 gave under 5 eV, which averaged 0.5 too wide. PBE0 was nearer above. Beyond 6.5 eV both fell short. The DFT code gives the levels and the moments, and our own scripts find the band edges among them.", "caveats": ["Spin–orbit coupling, which is left out, may narrow this gap. In our tests on 266 insulators with bismuth, pooled over methods from PBE and r²SCAN to hybrids and G₀W₀, it took 0.45 eV off the gap in the median, and up to 1.7."]}, "notes": ["The DFT code calculated the crystal as relaxed in r²SCAN, with no atom moved, in r²SCAN0, which has 25% exact exchange at every range, with the rest of exchange and correlation from r²SCAN."], "structure": {"cell": {"a": 3.893, "c": 12.287}, "sites": [["Bi", "4e", 0, 0, 0.3524], ["O", "4d", 0, 0.5, 0.25], ["Se", "2a", 0, 0, 0]], "relaxed_in": "r²SCAN", "starting_structure": "a calculated one from the Materials Project"}, "values": {"band_gap_by_r²SCAN0_in_eV": 1.99}, "notes_on_the_results": {"notes": ["Band gap (r²SCAN0): 1.99 eV, indirect, from the zone-boundary point k = (0.5, 0, 0.5) to Γ. The least direct gap is 3.03 eV, at Γ. Spin–orbit coupling, which is left out, may narrow this gap. In our tests on 266 insulators with bismuth, pooled over methods from PBE and r²SCAN to hybrids and G₀W₀, it took 0.45 eV off the gap in the median, and up to 1.7. r²SCAN's own gap is 0.84 eV, and its least direct gap is 1.79 eV. Here k is in the reciprocal axes of the conventional cell."]}, "run_times": {"this_calculation": ["r²SCAN0 single point (5 atoms, 147 k-points): 12 s on 16 vCPUs (AMD EPYC).", "r²SCAN0 single point with band energies (5 atoms, 147 k-points, bands at 4 k-points): 24 s on 16 vCPUs (AMD EPYC).", "Together these used 9.6 vCPU-minutes."]}}